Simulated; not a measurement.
{"formula": "Ni5Ga2Sb", "space_group": "I4/mmm", "property": "magnetic ground state among collinear orders", "method": {"name": "r²SCAN", "program": "dft", "known_error": "On metals of V to Ni other than oxides and halides in our tests, it told rightly whether a magnet has a net moment or is an antiferromagnet in 82 of 96, made strong magnets' net moments 14% too large on average, and gave moments to 13 of 22 that have no magnetic order. Its competing phases and elements may have used any of our builds. Put on one zero, their energies agreed within 0.13 meV per atom in nine of ten, but about one magnetic run in fifty ended in another state."}, "notes": ["The moments are spins alone, and a site's is that within a sphere whose radius is about 0.4 of its atom's shortest bond.", "A label such as Ni1 counts that element's sites, in the structure's order.", "The values with spin–orbit coupling rest on a further run, with no atom moved and the spins started along c. All the others leave it out.", "Moments that are too large can reverse the polarisation's sign, as they do in iron.", "In our tests r²SCAN made most magnetic metals' net moments too large, a few by over half. A weak moment can be several times too large, and even a large one may not be real."], "caution": "Some of these results are doubtful; see the notes after them.", "structure": {"cell": {"a": 3.746, "c": 14.005}, "sites": [["Ni", "2a", 0, 0, 0], ["Ni", "8g", 0, 0.5, 0.1317], ["Ga", "4e", 0, 0, 0.2448], ["Sb", "2b", 0, 0, 0.5]], "relaxed_in": "r²SCAN", "starting_structure": "a calculated one from the Alexandria database"}, "values": {"magnetic_order": "ferromagnetic", "kind_of_order_is_decided_in_this_method": false, "net_moment_μB_per_formula_unit": 0.43, "magnetisation_T": 0.051, "site_moments_μB": {"Ni1": -0.04, "Ni2": 0.12}, "spin_polarisation_at_fermi_level_percent": -1, "with_spin_orbit": {"net_spin_moment_μB_per_formula_unit": 0.44}, "without_it_on_the_same_k_points": {"net_spin_moment_μB_per_formula_unit": 0.45}, "list_of_orders": [{"order": "parallel spins", "energy_meV_per_magnetic_atom": 0}, {"order": "no moments", "energy_meV_per_magnetic_atom": 1.6}]}, "ground_state": {"method": "r²SCAN", "program": "dft", "energy_above_hull_meV_per_atom": 93}, "notes_on_the_results": {"notes": ["By their coarse meshes of k-points, the list's energies can be several meV off.", "The polarisation is averaged over about 0.1 eV, and is negative since it favours the minority spin.", "The magnetic order is undecided, since the lowest states are too close to rank with confidence. One of them has no moments, and the values are for another. DFT often gives a metal weak moments that the real one lacks, so this one's may not be real.", "This is the lowest state found from seven collinear starts. The list's distances and energies, per magnetic atom, are from rougher runs with fewer k-points, on the structure relaxed from parallel spins. With the full k-points, and relaxed only where that promised a gain, the best other state lies 1.4 meV per magnetic atom higher. The atoms that count as magnetic here are 4/5 of the Ni."]}}